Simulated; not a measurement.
{"formula": "AgVOF4", "space_group": "P2_1/c", "property": "Seebeck coefficient against doping and temperature", "of": {"carriers": "holes"}, "method": {"name": "Boltzmann equation at a constant relaxation time, on r²SCAN's bands with spin–orbit coupling", "program": "The DFT code and BoltzTraP2 26.3.1", "known_error": "In our only tests with gaps over 1 eV in r²SCAN, on three oxides and TiCoSb, whose gaps reach 2.2 eV, it fell short of all 14 measured coefficients, typically by a third. Our checks add no k-points between the lines that a note describes, so a value can occasionally be off by several times what they show, above all where many bands cross near an edge, as in a supercell."}, "notes": ["Each mass is that of one parabolic band with as many holes and the same conductivity or Seebeck coefficient.", "While one sign of carrier conducts, the coefficient depends on how the relaxation time changes with energy, and not on its length. The second set of values has scattering in proportion to the density of states, which in doped crystals missed measurements by more, nearly always falling short, and sometimes had the wrong sign.", "Doping only moves the Fermi level in the static crystal's bands, which is crude at 10²¹ per cm³. Phonon drag and polarons are left out, and whether the crystal can be so doped or so heated isn't calculated.", "The remaining notes are on the crystal's structure and ground state.", "r²SCAN puts Cu's and Ag's filled d levels too high, so such a compound's gap is typically 1 to 2 eV too narrow, and can close."], "caution": "Some of these results are doubtful; see the notes after them.", "structure": {"cell": {"a": 5.439, "b": 4.912, "c": 13.811, "beta": 98.48}, "sites": [["Ag", "4e", 0.1739, -0.0317, 0.4159], ["V", "4e", 0.3412, -0.0018, 0.1419], ["O", "4e", 0.1693, 0.7036, 0.5712], ["F", "4e", 0.1163, 0.2126, 0.1878], ["F", "4e", 0.3894, 0.2217, 0.5599], ["F", "4e", 0.3507, 0.1094, 0.8717], ["F", "4e", 0.3809, 0.6748, 0.7592]], "relaxed_in": "r²SCAN", "starting_structure": "a calculated one from the Materials Project"}, "values": {"net_doping_per_cm3": [1e+18, 1e+19, 1e+20, 1e+21], "seebeck_coefficient_microvolt_per_K": {"300 K": [744, 546, 347, 147], "600 K": [789, 591, 392, 191], "900 K": [817, 622, 424, 224]}, "seebeck_coefficient_with_scattering_by_density_of_states_microvolt_per_K": {"300 K": [727, 528, 330, 128], "600 K": [769, 571, 372, 170], "900 K": [799, 602, 404, 203]}, "seebeck_coefficient_by_axis_microvolt_per_K": {"best conducting": {"300 K": [744, 545, 346, 144], "600 K": [787, 589, 390, 189], "900 K": [815, 619, 420, 220]}, "second": {"300 K": [744, 546, 347, 149], "600 K": [790, 592, 393, 192], "900 K": [817, 623, 424, 224]}, "third": {"300 K": [null, null, null, null], "600 K": [null, null, null, null], "900 K": [null, null, null, null]}}, "conductivity_over_relaxation_time_1e18_per_ohm_m_s": {"300 K": [0.0033, 0.033, 0.32, 3.0], "600 K": [0.002, 0.02, 0.2, 1.8], "900 K": [0.0012, 0.012, 0.12, 1.1]}, "conductivity_over_relaxation_time_by_axis_1e18_per_ohm_m_s": {"best conducting": {"300 K": [0.0053, 0.053, 0.53, 4.9], "600 K": [0.0032, 0.032, 0.32, 2.9], "900 K": [0.0019, 0.019, 0.19, 1.7]}, "second": {"300 K": [0.0044, 0.044, 0.44, 4.1], "600 K": [0.0027, 0.027, 0.27, 2.4], "900 K": [0.0017, 0.016, 0.16, 1.5]}, "third": {"300 K": [null, null, null, null], "600 K": [null, null, null, null], "900 K": [null, null, null, null]}}, "undoped_seebeck_coefficient_microvolt_per_K": {"900 K": 738}, "undoped_seebeck_coefficient_with_scattering_by_density_of_states_microvolt_per_K": {"900 K": 933}, "undoped_seebeck_coefficient_by_axis_microvolt_per_K": {"best conducting": {"900 K": 834}, "second": {"900 K": 708}, "third": {"900 K": null}}, "undoped_conductivity_over_relaxation_time_1e18_per_ohm_m_s": {"900 K": 0.00013}, "undoped_conductivity_over_relaxation_time_by_axis_1e18_per_ohm_m_s": {"best conducting": {"900 K": 0.0002}, "second": {"900 K": 0.00019}, "third": {"900 K": null}}, "undoped_carriers_of_each_sign_per_cm3": {"900 K": 9.5e+16}, "fermi_level_below_the_valence_band_top_eV": {"300 K": [-0.17, -0.11, -0.05, 0.02], "600 K": [-0.4, -0.28, -0.16, -0.03], "900 K": [-0.64, -0.47, -0.29, -0.1]}, "conductivity_mass_in_electron_masses": {"300 K": [8.6, 8.6, 8.7, 9.3], "600 K": [14, 14, 14, 16], "900 K": [23, 24, 24, 26]}, "seebeck_mass_in_electron_masses": {"300 K": [7.0, 7.0, 6.9, 5.9], "600 K": [4.9, 4.9, 4.9, 4.5], "900 K": [4.2, 4.2, 4.2, 3.9]}, "highest_power_factor_over_relaxation_time_1e10_W_per_m_K2_s": {"300 K": 6.9, "600 K": 6.5, "900 K": 5.5}, "doping_at_that_power_factor_per_cm3": {"300 K": 6e+20, "600 K": 9e+20, "900 K": 1e+21}, "seebeck_coefficient_at_that_power_factor_microvolt_per_K": {"300 K": 187, "600 K": 198, "900 K": 224}, "gap_of_these_bands_eV": 1.74}, "ground_state": {"method": "r²SCAN", "program": "dft", "energy_above_hull_meV_per_atom": 0, "magnetic_order": "none"}, "notes_on_the_results": {"notes": ["The holes are so heavy that they may hop rather than move in bands, which the calculation assumes.", "The bands have a gap of 1.74 eV, against a gap of 1.80 eV without spin–orbit coupling.", "The sums count the calculated bands' states within 1.2 eV of the band edges, with BoltzTraP2's limit on the Fermi function's argument (fd._FD_XMAX) set to 60. For the second set, our script finds the mean squared velocity at each energy in bins of 0.005 meV, on up to eight randomly shifted k-meshes.", "BoltzTraP2 interpolated the bands from 285 k-points that symmetry leaves distinct, and misses further points near the edges by about 2 meV. The crystal's lattice planes lie up to 13.7 Å apart, so each k-point near a band edge was put on a line of 16 across the zone, at right angles to those planes. As a check, the sums were repeated with lines of half as many, and with a Fourier series that is smoother from one line to the next, each time with other random shifts. That changes the given tables of Seebeck coefficients and conductivities by 2% or less, with a coefficient's size taken as at least 86 μV/K and at most 500. Any that it changes by over 5%, or doesn't give, is null, as is an axis's coefficient wherever its conductivity is. So is any mass or power factor that rests on one, or itself changes by over 10%, or whose best doping isn't settled.", "The undoped values hang on the gap, and the coefficient above all on the assumption that electrons and holes have the same relaxation time. At 900 K they hold only for a perfect crystal, since a real one's defects can outnumber so few carriers. At 300 and 600 K so few carriers cross the gap that they aren't given.", "The values without an axis are for grains of all orientations side by side. In so low a symmetry the axes are the conductivity's principal ones, which are found anew at each doping and temperature. It can conduct under 5% as well along the third as it does at best, so the coefficient there is of little use.", "The highest power factor is sought among the dopings of 10¹⁷ to 10²¹ per cm³ that give the coefficient the carriers' own sign, and leave the Fermi level within 0.5 eV of the gap. At 900 K it is still rising at one of those limits.", "The remaining notes are on the crystal's structure and ground state.", "The crystal's relaxation moved far from the starting structure."]}, "run_times": {"this_property": ["r²SCAN+SOC single point with band energies, 2 runs (28 atoms, 32 k-points): 34 s (bands at 38 k-points) and 37 s (bands at 40 k-points) on 16 vCPUs (AMD EPYC).", "r²SCAN+SOC single point with band energies, 2 runs (28 atoms, 32 k-points): 80 s (bands at 127 k-points) and 3.4 min (bands at 126 k-points) on 16 vCPUs.", "BoltzTraP2, band interpolation and Boltzmann transport, 3 runs (28 atoms, 29 bands): from 19 s (145 irreducible k-points) to 51 s (285 irreducible k-points) on 4 vCPUs (AMD EPYC), summing to 1.9 min.", "Together these used 1.7 vCPU-hours."]}}